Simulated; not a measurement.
{"formula": "Ce6PaS12", "space_group": "R-3", "property": "relaxed structure and formation energy", "method": {"name": "r²SCAN+rVV10", "program": "dft", "known_error": "On compounds of Pa to Cm in our tests, with or without rVV10, it missed over 50 measured formation enthalpies by 0.07 to 0.08 eV per atom and 147 volumes by 2.2% on average. Its competing phases and elements may have used any of our builds. Put on one zero, their energies agreed within 0.13 meV per atom in nine of ten, but about one magnetic run in fifty ended in another state."}, "notes": ["A learned potential took the relaxation's first steps, and DFT finished it. No distortion of lower symmetry was looked for, except any that an order of spins or orbitals brings, so the crystal may be unstable against one.", "The values with spin–orbit coupling rest on a further run, with no atom moved and the spins started along c. All the others leave it out. With Pa to Cm we haven't tested the coupling's effect on the formation energy against measurement, and it can differ much between functionals and between programs.", "The hull is built from a list of measured and predicted phases of these elements, in the same method. Most of those were relaxed by a learned potential and then loosely by DFT, which in a few left the potential's cell as it was.", "In our tests the cohesive energies of Th to Cm missed by up to 1 eV per atom.", "The states at the Fermi level are averaged over about 0.1 eV.", "A label such as S1 counts that element's sites, in the structure's order.", "The formation energy is relative to fcc Ce, tetragonal Pa and orthorhombic S₈.", "Our list of phases has no other structure of this formula, so none was compared.", "Few compounds of Pa have been made, so a missing competing phase is likelier than usual.", "r²SCAN leaves the 4f electron of trivalent Ce at the Fermi level, which can make an insulator a metal. A partly filled 4f shell has several states in r²SCAN, and a calculation can end in one that is up to 0.1 eV per atom above the lowest.", "Protactinium has no stable isotope, so this crystal is radioactive.", "r²SCAN+rVV10 can give a metal moments that are too large, or that the real one lacks, and can choose the wrong order.", "The moment on Ce is the spin alone, without the orbital moment, which opposes the spin and is usually larger."], "caution": "Some of these results are doubtful; see the notes after them.", "values": {"formation_energy_eV_per_atom": -2.251, "energy_above_hull_meV_per_atom": 20, "cohesive_energy_eV_per_atom": 5.93, "band_gap_eV": 0.0, "states_at_fermi_level_per_eV_per_atom": 1.06, "unenhanced_sommerfeld_coefficient_mJ_per_K2_per_mol_of_atoms": 2.5, "density_g_per_cm3": 4.83, "volume_Å3_per_atom": 26.36, "magnetic_order": "ferromagnetic", "kind_of_order_is_decided_in_this_method": false, "net_moment_μB_per_formula_unit": 5.0, "formation_energy_with_spin_orbit_eV_per_atom": -2.254, "band_gap_with_spin_orbit_eV": 0.0, "states_at_fermi_level_with_spin_orbit_per_eV_per_atom": 1.05, "dimensions_of_bonding": 3, "is_polar": false, "nearest_neighbours_Å": {"Pa–S": 2.63, "Ce–S": 2.77}, "neighbours": {"Ce": "7 S at 2.77 to 3.15 Å", "Pa": "6 S at 2.63 Å [PaS₆ octahedron, angles 84 to 96°]", "S1": "4 Ce (1 at 2.77, 1 at 2.81 and 2 at 2.88 Å)", "S2": "1 Pa at 2.63 Å and 3 Ce (1 at 2.86, 1 at 2.90 and 1 at 3.15 Å)"}, "lowest_mixture_of_other_formulas": [{"formula": "Ce3S5", "space_group": "Pnma", "share_of_atoms": 0.632, "formation_energy_eV_per_atom": -2.321, "structure_is_by_analogy": true}, {"formula": "Ce2PaS5", "space_group": "Pnma", "share_of_atoms": 0.21, "formation_energy_eV_per_atom": -2.277, "structure_is_by_analogy": true}, {"formula": "CePaS4", "space_group": "I4_1/amd", "share_of_atoms": 0.158, "formation_energy_eV_per_atom": -2.066, "structure_is_by_analogy": true}], "energy_above_that_mixture_meV_per_atom": 20}, "structure": {"cell": {"a": 12.263, "c": 11.536}, "sites": [["Ce", "18f", 0.0468, 0.2652, 0.642], ["Pa", "3a", 0, 0, 0], ["S", "18f", 0.0334, 0.2192, 0.3964], ["S", "18f", 0.0484, 0.2039, 0.8844]], "relaxed_in": "r²SCAN+rVV10", "before_relaxation": {"source": "a calculated one from the Alexandria database", "space_group": "R-3", "cell": {"a": 12.269, "c": 11.545}, "sites": [["Ce", "18f", 0.0472, 0.2656, 0.6423], ["Pa", "3a", 0, 0, 0], ["S", "18f", 0.0339, 0.22, 0.3974], ["S", "18f", 0.0481, 0.2056, 0.8852]]}}, "notes_on_the_results": {"notes": ["Through its 7 S, Ce shares edges with 8 Ce and 1 Pa, and corners with 2 Ce and 1 Pa. Through its 6 S, Pa shares edges with 6 Ce, and corners with 6 Ce.", "The relaxed crystal is itself among the listed phases, one from Alexandria.", "The magnetic order is undecided, since the lowest states are too close to rank with confidence.", "Any gap is under 0.05 eV. Its Fermi level lies less than 0.1 eV below a gap of about 0.7 eV, with 1 hole between them for every 19 atoms."]}, "run_times": {"relaxation_and_ground_state": ["The learned potential PET-MAD, first guess at the structure, which DFT may not use (19 atoms): 16 s on 4 vCPUs (AMD EPYC).", "r²SCAN+rVV10 single point, 20 runs: from 13 s (19 atoms, 3×3×3 k-mesh, spin-polarised) to 10 min (19 atoms, 176 k-points, spin-polarised) on 16 vCPUs, summing to 48 min.", "r²SCAN+rVV10 relaxation (19 atoms, 100 k-points, spin-polarised, 6 steps): 88 s on 16 vCPUs (Intel Xeon).", "r²SCAN+rVV10 single point with band energies, 2 runs (19 atoms, 176 k-points, spin-polarised): 2.5 min (bands at 61 k-points) and 2.7 min (bands at 90 k-points) on 16 vCPUs (Intel Xeon).", "r²SCAN+rVV10 single point with density of states (19 atoms, 54 k-points, 432-point k-mesh for the density of states, spin-polarised): 6.2 min on 16 vCPUs (AMD EPYC).", "r²SCAN+rVV10+SOC single point with density of states (19 atoms, 54 k-points, 432-point k-mesh for the density of states): 52 min on 16 vCPUs (Intel Xeon).", "Together these used 30 vCPU-hours."]}}